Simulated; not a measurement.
{"subject": "Diffusion of one Mn adatom on graphene under 3% of biaxial tension", "series": ["Adatoms on graphene under 3% of biaxial tension, in which the adatom changes", "Mn adatoms on graphene, under strain, in which the biaxial strain changes"], "substrate": "The cell has C₅₀ and one adatom, in 12.64 × 12.64 Å at 60°, and is 15.5 Å high. The sheet is free-standing, with no atom held, and its unstrained r²SCAN+rVV10 lattice constant is 2.455 Å. The clean slab was relaxed in each semilocal method, also from one random shake, which found nothing lower by over 0.02 eV.", "method": {"r²SCAN+rVV10": "Plane-wave PAW in the DFT code, with a cutoff of 510 eV (the middle of a smooth one), 4 × 4 k-points centred on Γ, Gaussian smearing of 0.05 eV extrapolated to zero, and a dipole correction. Spin is collinear, with a free moment. Each site and saddle is converged to 0.03 eV/Å on DFT's own forces, and each saddle's DFT curvature along its path is negative or nearly zero, unless a doubt says otherwise. Forces had an SCF tolerance of 1e-6 eV an atom, which is looser than the default. Each energy had the default, and the program's search for lower electronic states.", "rev-vdW-DF2": "Converged in the same way at its own lattice constant (+0.4%), with a cutoff of 420 eV. Its points began at r²SCAN+rVV10's, and it had no search of its own for other sites or paths.", "PBEsol": "Converged in the same way at its own lattice constant (+0.2%), with a cutoff of 420 eV. Its points began at r²SCAN+rVV10's, and it had no search of its own for other sites or paths.", "search": "The learned potential PET-OMat-S v1.0.0, corrected to this case's 10 r²SCAN+rVV10 points, proposed the structures. From 4 unlike places it found 1 site and traced 1 path between sites. Exchange with the surface's atoms isn't covered. Every energy here is DFT's, but which sites a saddle joins, and the stability of each point in other directions, rest on that corrected potential.", "left_out": "The energies have no zero-point or thermal part, and no spin–orbit coupling. The cell is neutral, and the surface has no defects but those named."}, "known_errors": ["Against 87 measured barriers on flat faces, mostly of metals, r²SCAN+rVV10's median error is 26% (0.08 eV), more often too high than too low, which misses our mark of 20%. Between cases that share an adatom or a substrate and differ by over 0.1 eV, it has the right order in 169 of 186 pairs, with a mean error of 47% of the mean difference. The measurements have errors too, and those of different laboratories sometimes differ severalfold. Only 9 of them aren't on metals (Ge(001), Si(001), TiO2(110), graphene), and there the median error is 31% (0.09 eV), or 26% in PBEsol.", "Against 26 measured adsorption energies of metal atoms, nearly all on metals, r²SCAN+rVV10's median error is 26% (0.53 eV; always guessing the measured median gives 15%), and it binds too strongly in 21. That misses our mark of 10%.", "A harder search from other starts, begun on another potential, was made for 10 random cases of this sort. It changed 1 of 8 barriers by over 0.03 eV (+0.03 eV), and 1 more had a value in only one of the searches. Rearranged structures are only met by chance, and it met one over 0.1 eV below the usual search's lowest in none of those cases. In one its lowest site was 0.4 eV (15%) higher.", "In 5 random cases on sheets, a wider cell changed barriers by a mean of 0.01 eV (2% of their mean size) and at most 0.02 eV, and adsorption energies by a mean of 0.03 eV (1% of their mean size) and at most 0.08 eV. In 1 case the larger cell gave no barrier."], "meanings": "An adsorption energy is from the clean slab and the free atom, and is negative where the atom binds. A barrier for hopping is the highest saddle on the lowest route that was found from the adatom's lowest site to a copy of it, less that site's energy. A structure counts as rearranged, and not as a site, if an atom of the slab has left its place, or if the adatom lies over 2 Å below where it would touch the slab from above (by covalent radii).", "energies_eV": {"barrier for hopping, in the easiest direction": {"r²SCAN+rVV10": 0.13}, "adsorption energy": {"r²SCAN+rVV10": -0.65}}, "agreement_between_methods": ["The barrier for hopping spans 0.048 eV among these 3 methods, or 43% of their mean size.", "The adsorption energy spans 0.303 eV among these 3 methods, or 52% of their mean size.", "They agree on the sign of each energy that more than one of them gives."], "rates_per_second": {"about": "At 25, 100, 250 and 400 °C, for crossing one copy of that saddle from the site that its barrier counts from, by transition-state theory with no tunnelling or recrossing. Every method takes r²SCAN+rVV10's prefactors, which treat the adatom alone, on a held slab, as a quantum harmonic oscillator. The prefactors haven't been checked against measurements, and an error of 0.1 eV in a barrier changes a rate 49-fold at 25 °C and 5.6-fold at 400 °C.", "hopping, in the easiest direction": {"prefactor": "2.9e12, 2.9e12, 2.9e12, 2.9e12 (from vibrations of 1.7, 1.7 and 4.9 THz at the site, and 1.0 and 5.2 THz across the saddle)", "note": "The barrier is under 3 kT from 100 °C in rev-vdW-DF2, and from 250 °C in r²SCAN+rVV10 and PBEsol. The motion is then no longer by separate hops, and the rate is only a scale.", "r²SCAN+rVV10": "1.9e10, 5.2e10, 1.6e11, 3.1e11", "rev-vdW-DF2": "1.2e11, 2.3e11, 4.8e11, 7.1e11", "PBEsol": "2.4e10, 6.2e10, 1.9e11, 3.5e11", "fastest_over_slowest": "6.5, 4.4, 2.9, 2.3"}}, "routes_in_r²SCAN+rVV10": {"barrier for hopping, in the easiest direction": "Routes of this height span the whole plane. On the corrected potential one of them has 1 move, of 2.5 Å, and advances by (1.3, 2.2) Å."}, "sites_and_saddles_in_r²SCAN+rVV10": {"lowest site": {"place": "a hexagon's centre", "nearest_neighbours_A": "6 C at 2.51", "height_over_the_clean_slab's_outermost_atom_A": 2.02, "most_displaced_atom_of_the_slab": "C, by 0.02 Å", "adatom's_Bader_charge_e": 0.67, "adatom's_Hirshfeld_moment_muB": 5.53, "cell's_moment_muB": 5.75, "change_in_the_work_function_eV": -0.81, "atoms_around_the_adatom_A": "Mn 0.00 0.00 0.00; C 1.27 0.73 -2.04; C 1.27 -0.74 -2.04; C 0.00 1.47 -2.04; C 0.00 -1.47 -2.04; C -1.28 0.73 -2.04; C -1.28 -0.74 -2.04; C 2.53 1.46 -2.02; C 2.53 -1.47 -2.02; C 0.00 2.93 -2.02; C 0.00 -2.93 -2.02; C -2.54 1.46 -2.02; C -2.54 -1.47 -2.02"}, "saddle of the hop": {"energy_over_the_lowest_site_eV": 0.13, "place": "a bond's middle", "nearest_neighbours_A": "2 C at 2.30", "height_over_the_clean_slab's_outermost_atom_A": 2.16, "most_displaced_atom_of_the_slab": "C, by 0.02 Å", "adatom's_Bader_charge_e": 0.66, "adatom's_Hirshfeld_moment_muB": 5.53, "cell's_moment_muB": 5.75, "change_in_the_work_function_eV": -0.85, "adatom's_rough_share_of_the_motion_along_the_path": 0.98, "atoms_around_the_adatom_A": "Mn 0.00 0.00 0.00; C -0.64 -0.37 -2.17; C 0.64 0.37 -2.17; C -0.63 -1.84 -2.17; C -1.91 0.37 -2.17; C 1.91 -0.37 -2.17; C 0.64 1.84 -2.17; C 0.63 -2.56 -2.16; C -1.90 1.83 -2.16; C 1.91 -1.83 -2.16; C -0.63 2.56 -2.16; C -1.90 -2.56 -2.16; C -3.17 -0.36 -2.16; C 3.17 0.37 -2.16; C 1.90 2.56 -2.16"}}, "clean_surface": {"work_function_eV": {"r²SCAN+rVV10": 4.52, "rev-vdW-DF2": 4.64, "PBEsol": 4.55}}, "free_atom": {"moment_muB": {"r²SCAN+rVV10": 5.0, "rev-vdW-DF2": 5.0, "PBEsol": 5.0}}, "run_times": ["r²SCAN+rVV10 scan of a sheet's lattice constant in the DFT code (2 atoms): 6 s on 8 vCPUs (AMD EPYC).", "r²SCAN+rVV10 relaxation of a clean slab (50 atoms): 73 s on 16 vCPUs (AMD EPYC).", "search for sites and paths on the learned potential PET-OMat-S v1.0.0 (51 atoms): 29 s on 8 vCPUs (AMD EPYC).", "r²SCAN+rVV10 single points that steer the search in the DFT code, 3 runs (51 atoms): 13 to 17 s each on one H100.", "search for sites and paths on the learned potential PET-OMat-S v1.0.0, corrected to the DFT points so far, 3 runs (51 atoms): 76 to 85 s each on 8 vCPUs (AMD EPYC, Intel Xeon).", "r²SCAN+rVV10 points that settle a minimum, and its search for lower states, in the DFT code (51 atoms): 57 s on one H100.", "r²SCAN+rVV10 points that settle a saddle, and its search for lower states, in the DFT code (51 atoms): 53 s on one H100.", "r²SCAN+rVV10 single point of a clean slab, with the search for lower states, in the DFT code (50 atoms): 124 s on 16 vCPUs (AMD EPYC).", "r²SCAN+rVV10 states of a free atom in the DFT code (1 atoms): 39 s on 8 vCPUs (AMD EPYC).", "r²SCAN+rVV10 single points for the adatom's vibrations in the DFT code, 2 runs (51 atoms): 23 to 31 s each on one H100.", "rev-vdW-DF2 scan of a sheet's lattice constant in the DFT code (2 atoms): 8 s on 8 vCPUs (AMD EPYC).", "rev-vdW-DF2 relaxation of a clean slab, 2 runs (50 atoms): 15 to 182 s each on 16 vCPUs (AMD EPYC).", "rev-vdW-DF2 single point of a clean slab, with the search for lower states, in the DFT code (50 atoms): 50 s on 16 vCPUs (AMD EPYC).", "rev-vdW-DF2 states of a free atom in the DFT code (1 atoms): 22 s on 8 vCPUs (AMD EPYC).", "rev-vdW-DF2 points that settle a minimum, and its search for lower states, in the DFT code (51 atoms): 26 s on one H100.", "rev-vdW-DF2 points that settle a saddle, and its search for lower states, in the DFT code (51 atoms): 53 s on one H100.", "PBEsol scan of a sheet's lattice constant in the DFT code (2 atoms): 5 s on 8 vCPUs (AMD EPYC).", "PBEsol relaxation of a clean slab, 2 runs (50 atoms): 15 to 53 s each on 16 vCPUs (AMD EPYC, Intel Xeon).", "PBEsol single point of a clean slab, with the search for lower states, in the DFT code (50 atoms): 50 s on 16 vCPUs (Intel Xeon).", "PBEsol states of a free atom in the DFT code (1 atoms): 10 s on 8 vCPUs (AMD EPYC).", "PBEsol points that settle a minimum, and its search for lower states, in the DFT code (51 atoms): 35 s on one H100.", "PBEsol points that settle a saddle, and its search for lower states, in the DFT code (51 atoms): 30 s on one H100."]}